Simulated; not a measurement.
{"formula": "Ti3RhIr2Ga3", "space_group": "P-62m", "property": "optical response and colour of a metal", "method": {"name": "r²SCAN", "program": "dft", "known_error": "In our tests on 21 metals, its reflectance near 633 nm missed the measured one by 4 percentage points in the median, but by 19 to 28 in copper, TiN and AuAl₂, and in an earlier test by 38 in VN."}, "notes": ["The spectrum is that of independent particles, without local fields or spin–orbit coupling. The free electrons' damping isn't calculated, but taken as 0.1 eV. The transitions between bands are smeared by 0.1 eV, and their lifetimes, which would smooth peaks and dips, are left out.", "A reflectance is a flat surface's at normal incidence, and the colour is that of its mirror reflection in daylight. They and ε are means over polarisations. The film is free-standing and has that mean ε, and the sunlight is AM1.5G. The sphere is far smaller than the wavelength, and a value for a range is a mean over photon energy. The dip is the lowest clear local minimum from 390 to 750 nm, and its place is only rough."], "caution": "Some of these results are doubtful; see the notes after them.", "structure": {"cell": {"a": 7.227, "c": 2.965}, "sites": [["Ti", "3f", 0.3807, 0, 0], ["Rh", "1a", 0, 0, 0], ["Ir", "2d", "1/3", "2/3", 0.5], ["Ga", "3g", 0.7133, 0, 0.5]], "relaxed_in": "r²SCAN", "starting_structure": "a calculated one from the Open Quantum Materials Database"}, "values": {"unscreened_plasma_energy_of_free_electrons_eV": null, "polarisation_of_plasmon_and_onset": "none, as they are those of the mean ε", "lowest_plasmon_eV": null, "interband_onset_eV": null, "reflectance_percent": {"450 nm": 54, "550 nm": 57, "633 nm": 58, "650 nm": 58}, "permittivity_at_633_nm": {"ε1": 13, "ε2": 34}, "dip_in_reflectance": {"wavelength_nm": 410, "reflectance_percent": 46}, "interband_ε2": {"0.5 eV": 12, "0.75 eV": 18, "1 eV": 19, "1.25 eV": 25, "1.5 eV": 25, "2 eV": 33, "3 eV": 15, "5 eV": 14}, "colour_CIELAB": {"L*": 80, "a*": -2, "b*": 4, "C*": 4}, "sunlight_absorbed_by_an_opaque_piece_percent": 45, "daylight_through_a_10_nm_film_percent": 14, "width_of_hyperbolic_range_eV": 0.0, "absorption_of_a_small_sphere_in_water_um2_per_um3": {"400 to 700 nm": 10, "700 to 1350 nm": 2.1}, "mean_interband_ε2_from_800_to_2500_nm": 20}, "ground_state": {"method": "r²SCAN", "program": "dft", "energy_above_hull_meV_per_atom": 0, "magnetic_order": "none"}, "notes_on_the_results": {"notes": ["In this method it is a semimetal, whose few free carriers depend on how the Fermi level is smeared. Their plasma energy comes out about 1.3 eV (1.4 across c and 1.0 along c), which is too rough to count as a value, and the plasmon gets none either.", "Up to 8 eV, the mean ε₂ of the transitions between bands has local peaks of 36 at 1.8 eV and 21 at 3.3 eV. It is already over 1 at 0.3 eV, the lowest energy that is looked at, so no onset is given.", "Between 0.5 and 5 eV, a small sphere of it in water absorbs with its most prominent peak at 2.88 eV, where its cross-section for each volume is 18 μm² per μm³ and ε is −0.81 + 15i for the polarisation that absorbs most. By 5 eV that cross-section has risen further, to 38. The sphere's plasmon needs ε₁ near −3.5 and a small ε₂.", "From 3.36 eV to 4.45 eV, ε₁ is negative for one polarisation and positive for another, and that is the widest of several such stretches. But to count as hyperbolic it has to be larger in size than ε₂ in both, and no such range is 0.05 eV wide. Within that stretch it comes nearest at 4.20 eV, where ε is 3.2 + 16i across c and −4.9 + 18i along c."]}, "run_times": {"this_property": ["r²SCAN single point with independent-particle optics (9 atoms, 540 k-points, 72 empty bands, k·p interpolation between the k-points): 30 min on 4 vCPUs (AMD EPYC)."]}}